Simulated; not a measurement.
{"formula": "Rb2CuTaSe4", "space_group": "Fddd", "property": "point defect", "of": {"defect": "Ba on Rb's site"}, "method": {"name": "HSE06 supercell at one k-point, with the atoms held where r²SCAN+rVV10 left them after a search in PBEsol, and corrected for its size", "program": "VASP 6.6.1, with our DFT code for the band gap and the permittivities, and pydefect 0.10.1 for the correction"}, "notes": ["Charges from +1 to −1 were calculated, in a supercell of 48 atoms whose images lie 11.0 Å apart. There, at one mean-value k-point, away from Γ, VASP relaxed ten defect structures with PBEsol, and then, with r²SCAN+rVV10, the best at each charge that the defect held. A relaxation stops, often at its first step in the second functional, once it is predicted to gain under 4 meV more in the first or 8 meV in the second, and that gain is counted. One that runs out of steps may have up to 50 meV left. The size correction (after Kumagai and Oba) uses a static permittivity of 6.3 to 7.5 by axis.", "Only the nearest neighbours are listed, so longer bonds may be left out.", "The remaining notes are on the crystal's structure and ground state.", "r²SCAN+rVV10 puts Cu's and Ag's filled d levels too high, so such a compound's gap is typically 0.6 to 1.1 eV too narrow, and can close."], "caution": "Some of these results are doubtful; see the notes after them.", "values": {"host_band_gap_eV": 2.91, "stable_charges": [1, 0], "further_charges_may_be_stable": true, "transition_levels": [{"charges": "+1/0", "above_valence_band_eV": null, "below_conduction_band_eV": null}]}, "structure": {"origin_choice": 2, "cell": {"a": 5.737, "b": 13.816, "c": 24.436}, "sites": [["Rb", "16g", 0.125, 0.125, 0.4457], ["Cu", "8a", 0.125, 0.125, 0.125], ["Ta", "8b", 0.125, 0.125, 0.625], ["Se", "32h", 0.1198, 0.2747, 0.9314]], "relaxed_in": "r²SCAN+rVV10", "starting_structure": "a measured one from the Crystallography Open Database"}, "ground_state": {"method": "r²SCAN+rVV10", "program": "our DFT code", "energy_above_hull_meV_per_atom": 0, "magnetic_order": "none"}, "notes_on_the_results": {"notes": ["VASP then ran HSE06 on three of the defect's structures and on the perfect cell, with the atoms held. Those are the states that were stable in r²SCAN or might become so, and the hybrid hasn't tested any other charge. The valence-band top is the perfect cell's highest level, moved by r²SCAN's step from its k-point to the true top, and the gap of 2.9 eV is HSE06's by our DFT code. These values leave out spin–orbit coupling, which narrows the ground state's gap by 0.04 eV.", "As the Fermi level rises through the gap, the defect's charge goes from +1 to 0. (+1/0) isn't settled: at a charge of 0, the study in r²SCAN, with self-interaction taken out, traps its electron, and the hybrid binds it less than that study does, and by under 0.6 eV if at all, on a structure from that study. It isn't known whether the defect can turn negative.", "Counting from the valence-band top, the study from r²SCAN+rVV10's energies, in the same gap, has (+1/0) at 2.26 eV. That study's energy at a charge of 0 isn't plain r²SCAN's, whose self-interaction tends to spread a carrier. The trapped electron's energy is taken from its orbital, as calculated in the same structure without that carrier. Not all of that study's levels are settled.", "At a charge of +1, it has 8 Se at 3.47 to 3.58 Å, 2 Cu at 4.02 to 4.05 Å and 2 Ta at 4.04 Å, where Rb had 8 Se at 3.53 to 3.73 Å, 2 Cu at 4.12 Å and 2 Ta at 4.12 Å.", "With self-interaction taken out, the study in r²SCAN traps an electron 0.65 eV from the conduction-band bottom, at a charge of 0. Methods can differ by half an eV or more on such a carrier, even on one structure.", "At a charge of −1 the extra electrons spread widely from each of the search's usual starting structures that settled in PBEsol, whose conduction band lies too low. So four distorted starting structures were relaxed again at a k-point where that band lies 0.16 eV higher. None gave a settled structure with those electrons localised in the gap. A DX centre isn't ruled out.", "These further numbers aren't settled. A state at a charge of 0 isn't counted, since a carrier is bound less than in r²SCAN with its self-interaction taken out. If it is counted, then by HSE06's own states, at +1 and 0, (+1/0) lies 0.35 eV below the conduction-band bottom. At a charge of 0 another structure lies 0.10 eV lower, but there a carrier has a wide orbital, which in so small a cell gains too much by exchange with itself.", "No starting structure put a second electron into the first one's distortion, so a state with two may lie lower than any here, which would deepen its level or add one.", "HSE06 often makes so wide a gap too narrow, by a few tenths of an eV or, in the widest, by over 2 eV, so levels may lie further from one edge or both than is given, and one just inside the true gap may be missed."], "on_the_method": {"known_error": "Twenty donors' levels were 0.13 eV from measured ones on average, but the eight deeper than 0.1 eV were 0.3 off and the worst 1.2."}}, "run_times": {"this_property": ["Our DFT code, r²SCAN single point, 2 runs (16 atoms): 17 s (20 k-points) and 29 s (80 k-points) on 4 vCPUs (AMD EPYC).", "Our DFT code, r²SCAN single point with band energies, 2 runs (16 atoms, 20 k-points): 12 s (bands at 27 k-points) and 17 s (bands at 64 k-points) on 16 vCPUs (AMD EPYC).", "Our DFT code, HSE06 single point with band energies (16 atoms, 24 k-points, bands at 4 k-points): 3.4 min on 16 vCPUs (Intel Xeon).", "Our DFT code, r²SCAN single point with band energies (16 atoms, 75 k-points, bands at 4 k-points): 32 s on 4 vCPUs (Intel Xeon).", "Our DFT code, r²SCAN DFPT Γ-point phonons, permittivity and Born charges with their ground state (16 atoms, 40 k-points, further k-points of its own for the field's response): 76 s on 16 vCPUs (Intel Xeon).", "pydefect, finite-size charge corrections, 18 runs: 2 to 3 s each on 4 vCPUs (AMD EPYC), summing to 49 s.", "Its runs, timed or not, include those on the perfect crystal, and the semilocal search for the defect's structures."]}}